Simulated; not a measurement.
{"formula": "Sc4OsCd3", "space_group": "P4/mmm", "property": "Mössbauer parameters", "of": {"nucleus": "189Os"}, "method": {"name": "r²SCAN", "program": "dft", "known_error": "These runs use's own PAW data, which differ from the ground state's."}, "notes": ["The parameters are for atoms at rest. Velocities are for the γ ray of 36.2 keV. The coupling is eQVzz, for the ground level's tabulated quadrupole moment Q of +860 mb (Stone, IAEA, INDC(NDS)-0833, 2021).", "The isomer shift is against a source of ¹⁸⁹Ir, from the density at the nucleus by a straight line that is fitted to the measured shifts of 5 sites. So few sites, none of them in an alloy, make the known error itself unsure, and three of them are complex ions, which we calculated in salts of our own choice. We haven't compared this nucleus's calculated couplings with measured ones.", "Spin–orbit coupling is left out, which can move the gradients at and beside Os. In our tests it moved some heavy elements' by next to nothing, and Bi's in Bi₂Se₃ by over half."], "structure": {"cell": {"a": 3.3, "c": 15.024}, "sites": [["Sc", "2g", 0, 0, 0.1004], ["Sc", "2g", 0, 0, 0.3666], ["Os", "1c", 0.5, 0.5, 0], ["Cd", "1d", 0.5, 0.5, 0.5], ["Cd", "2h", 0.5, 0.5, 0.2357]], "relaxed_in": "r²SCAN", "starting_structure": "a calculated one from the Alexandria database"}, "values": {"sites": {"Os": {"isomer_shift_mm_per_s": -1.13, "quadrupole_coupling_mm_per_s": 9.71, "Vzz_1e21_V_per_m2": 13.6, "asymmetry": 0, "Vzz_axis": "along c"}}}, "ground_state": {"method": "r²SCAN", "program": "dft", "energy_above_hull_meV_per_atom": 8, "magnetic_order": "none"}, "notes_on_the_results": {"notes": ["By Löwdin's projections in the DFT code, Os's d orbitals hold 7.25 electrons, and dxy + dx²−y² − (dxz + dyz)/2 − dz² is −0.11, with z along the axis of Vzz. These counts move charge from anions to cations, so they compare only between sites with like neighbours, and to about 0.03 electron. A positive imbalance makes Vzz more positive, but uneven p orbitals, which aren't counted, often outweigh it."]}, "run_times": {"this_property": ["r²SCAN single point with electric field gradients (8 atoms, 2,592 k-points): 56 s on 4 vCPUs (Intel Xeon).", "r²SCAN single point with electric field gradients on a coarser k-mesh as a check (8 atoms, 1,176 k-points): 72 s on 4 vCPUs (Intel Xeon).", "r²SCAN single point (8 atoms, 576 k-points): 12 s on 4 vCPUs (AMD EPYC).", "Together these used 9.3 vCPU-minutes."]}}